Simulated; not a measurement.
{"formula": "Sc6Ge2SiTe3", "space_group": "C2/m", "property": "electric field gradients and quadrupole couplings", "method": {"name": "r²SCAN", "program": "dft", "known_error": "In our tests on 74 crystals, 83 quadrupole couplings of various elements lay typically 10% from the measured ones, and within 25% four times in five, though small ones can be far off."}, "notes": ["The gradients are for atoms at rest. Vzz is the tensor's principal value of largest size. A coupling is the size of eQVzz/h, for the isotope's tabulated quadrupole moment Q (Stone, IAEA, INDC(NDS)-0833, 2021). A site's number counts its element's sites in the structure's order.", "Spin–orbit coupling is left out, which can move the gradients at and beside Te. In our tests it moved some heavy elements' by next to nothing, and Bi's in Bi₂Se₃ by over half."], "caution": "Some of these results are doubtful; see the notes after them.", "structure": {"cell": {"a": 17.723, "b": 4.004, "c": 8.153, "beta": 104.72}, "sites": [["Sc", "4i", 0.1588, 0, 0.1012], ["Sc", "4i", 0.174, 0, 0.5649], ["Sc", "4i", 0.4928, 0, 0.7695], ["Ge", "4i", 0.3335, 0, 0.667], ["Si", "2a", 0, 0, 0], ["Te", "2c", 0, 0, 0.5], ["Te", "4i", 0.3332, 0, 0.1667]], "relaxed_in": "r²SCAN", "starting_structure": "a calculated one from the Alexandria database"}, "values": {"sites": {"Sc1": {"Vzz_1e21_V_per_m2": 0.21, "asymmetry": 0.39, "Vzz_axis": "at 63° to its shortest bond (to Si)", "isotope": "45Sc", "quadrupole_coupling_size_MHz": 1.12, "highest_NQR_line_MHz": 0.237}, "Sc2": {"Vzz_1e21_V_per_m2": 0.19, "asymmetry": 0.12, "Vzz_axis": "at 55° to its shortest bond (to Ge)", "isotope": "45Sc", "quadrupole_coupling_size_MHz": 1.02, "highest_NQR_line_MHz": 0.219}, "Sc3": {"Vzz_1e21_V_per_m2": 0.21, "asymmetry": 0.27, "Vzz_axis": "at 63° to its shortest bond (to Si)", "isotope": "45Sc", "quadrupole_coupling_size_MHz": 1.14, "highest_NQR_line_MHz": 0.243}, "Ge": {"Vzz_1e21_V_per_m2": null}, "Si": {"Vzz_1e21_V_per_m2": -0.11, "asymmetry": 0.97}, "Te1": {"Vzz_1e21_V_per_m2": 2.29, "asymmetry": 0.01}, "Te2": {"Vzz_1e21_V_per_m2": 2.31, "asymmetry": 0.1}}}, "ground_state": {"method": "r²SCAN", "program": "dft", "energy_above_hull_meV_per_atom": 31, "magnetic_order": "none"}, "notes_on_the_results": {"notes": ["In 10²¹ V/m², Vzz comes out as +0.11 (asymmetry 0.57) at Ge. That isn't given as a value, since it changes much with the k-points.", "At Si, Te1 and Te2, a coarser mesh of k-points may change the gradient by up to a quarter, or by 0.04 × 10²¹ V/m² where it is small.", "Where the asymmetry is near 1, Vzz's sign and axis say little."]}, "run_times": {"this_property": ["r²SCAN single point with electric field gradients, 2 runs (12 atoms): 13 s (288 k-points) and 38 s (756 k-points) on 16 vCPUs (Intel Xeon)."]}}